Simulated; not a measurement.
{"formula": "Sr2Zn3Si", "space_group": "Fmmm", "property": "relaxed structure and formation energy", "method": {"name": "r²SCAN", "program": "dft", "known_error": "On alloys and other crystals with few anions or none in our tests, it missed measured formation enthalpies by 0.05 eV per atom and volumes by 1.5% on average. Its competing phases and elements may have used any of our builds. Put on one zero, their energies agreed within 0.13 meV per atom in nine of ten, but about one magnetic run in fifty ended in another state."}, "notes": ["A learned potential took the relaxation's first steps, and DFT finished it. No distortion of lower symmetry was looked for, except any that an order of spins or orbitals brings, so the crystal may be unstable against one.", "The hull is built from a list of measured and predicted phases of these elements, in the same method. Most of those were relaxed by a learned potential and then loosely by DFT, which in a few left the potential's cell as it was.", "The states at the Fermi level are averaged over about 0.1 eV.", "A label such as Sr1 counts that element's sites, in the structure's order.", "The formation energy is relative to fcc Sr (ferromagnetic in r²SCAN, unlike the real metal; the moments lower that metal by about 8 meV per Sr atom), hcp Zn and diamond Si.", "Our list of phases has no other structure of this formula, so none was compared."], "values": {"formation_energy_eV_per_atom": -0.348, "energy_above_hull_meV_per_atom": 34, "cohesive_energy_eV_per_atom": 2.46, "band_gap_eV": 0.0, "states_at_fermi_level_per_eV_per_atom": 0.39, "unenhanced_sommerfeld_coefficient_mJ_per_K2_per_mol_of_atoms": 0.92, "density_g_per_cm3": 4.53, "volume_Å3_per_atom": 24.39, "magnetic_order": "none", "dimensions_of_bonding": 3, "is_polar": false, "nearest_neighbours_Å": {"Zn–Si": 2.46, "Sr–Zn": 3.33}, "neighbours": {"Sr1": "8 Zn (4 at 3.33 and 4 at 3.34 Å) and 4 Si at 3.36 Å", "Sr2": "10 Zn (2 at 3.33, 4 at 3.34 and 4 at 3.38 Å) and 2 Si at 3.40 Å", "Zn1": "1 Si at 2.46 Å, 2 Zn at 2.64 Å and 6 Sr at 3.33 Å", "Zn2": "1 Si at 2.47 Å, 2 Zn at 2.54 and 2.64 Å and 6 Sr (4 at 3.34 and 2 at 3.38 Å)", "Si": "3 Zn (1 at 2.46 and 2 at 2.47 Å) and 6 Sr (4 at 3.36 and 2 at 3.40 Å)"}, "lowest_mixture_of_other_formulas": [{"formula": "SrZn2", "space_group": "Imma", "share_of_atoms": 0.5, "formation_energy_eV_per_atom": -0.246, "structure_is_from": "the Materials Project"}, {"formula": "SrZnSi", "space_group": "P6_3/mmc", "share_of_atoms": 0.5, "formation_energy_eV_per_atom": -0.519, "structure_is_from": "the Materials Project"}], "energy_above_that_mixture_meV_per_atom": 34}, "structure": {"cell": {"a": 8.768, "b": 8.828, "c": 15.126}, "sites": [["Sr", "8f", 0.25, 0.25, 0.25], ["Sr", "8g", 0.2381, 0, 0], ["Zn", "8i", 0, 0, 0.1713], ["Zn", "16m", 0, 0.2417, 0.4162], ["Si", "8i", 0, 0, 0.3341]], "relaxed_in": "r²SCAN", "before_relaxation": {"source": "a calculated one from the Alexandria database", "space_group": "Fmmm", "cell": {"a": 8.697, "b": 8.941, "c": 15.336}, "sites": [["Sr", "8f", 0.25, 0.25, 0.25], ["Sr", "8g", 0.2383, 0, 0], ["Zn", "8i", 0, 0, 0.1714], ["Zn", "16m", 0, 0.2414, 0.4161], ["Si", "8i", 0, 0, 0.3344]]}}, "notes_on_the_results": {"notes": ["The relaxed crystal is itself among the listed phases, one from Alexandria.", "No lower state came from starting with parallel spins."]}, "run_times": {"relaxation_and_ground_state": ["The learned potential PET-MAD, first guess at the structure, which DFT may not use (12 atoms): 24 s on 4 vCPUs (AMD EPYC).", "r²SCAN single point, 5 runs (12 atoms): from 13 s (128 k-points, light settings) to 23 s (288 k-points) on 4 vCPUs (AMD EPYC), summing to 94 s.", "r²SCAN relaxation, 2 runs (12 atoms): 13 s (147 k-points, 6 steps) and 15 s (288 k-points, 5 steps) on 16 vCPUs (AMD EPYC).", "r²SCAN single point with band energies (12 atoms, 147 k-points, bands at 160 k-points): 14 s on 16 vCPUs (AMD EPYC).", "Together these used 19 vCPU-minutes."]}}